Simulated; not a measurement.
{"formula": "RbS3", "space_group": "P2_1/c", "property": "barrier to an ion's migration", "of": {"ion": "Rb", "charge": 1, "mechanism": "interstitial", "path": "the easiest"}, "method": {"name": "a search for hops in the learned potential PET-MAD, which gave no path to be calculated in r²SCAN+rVV10", "program": "UPET 0.3.1 and ASE 3.30", "known_error": "For insulators' own interstitials we have compared only four barriers with measurements, and plain r²SCAN was 0.2 to 0.4 eV too low for F in three fluorites, and 0.06 for Ag in AgBr."}, "notes": ["Within one search, any second potential only recalculates the energies, with no atom moved, and its figures aren't given here.", "The remaining notes are on the crystal's structure and ground state.", "The gap in r²SCAN+rVV10 is typically 20 to 30% too narrow, by our tests."], "structure": {"cell": {"a": 6.685, "b": 12.194, "c": 11.754, "beta": 105.87}, "sites": [["Rb", "4e", 0.1885, 0.1062, 0.4035], ["Rb", "4e", 0.2898, 0.6411, 0.4779], ["S", "4e", 0.0304, 0.085, 0.8334], ["S", "4e", 0.1079, 0.179, 0.7095], ["S", "4e", 0.1971, 0.1279, 1.0006], ["S", "4e", 0.2963, 0.6106, 0.0748], ["S", "4e", 0.4304, 0.1282, 0.7157], ["S", "4e", 0.4338, 0.5366, 0.2321]], "relaxed_in": "r²SCAN+rVV10", "starting_structure": "a guess, made by putting other elements into another crystal's structure, and relaxing or resizing it with learned potentials"}, "values": {"barrier_eV": null}, "ground_state": {"method": "r²SCAN+rVV10", "program": "dft", "energy_above_hull_meV_per_atom": 7, "magnetic_order": "none"}, "notes_on_the_results": {"notes": ["No barrier is given, since in the learned potential PET-MAD the atoms round the interstitial rearrange too far for it to be followed from site to site, which can be a sign that the crystal itself is unstable. That rests on structures that the potential relaxed and DFT didn't."]}, "run_times": {"this_property": ["The learned potential PET-MAD, relaxations and nudged elastic bands for an interstitial's hops, unfinished (65 atoms): 99 min on 16 vCPUs (AMD EPYC)."]}}